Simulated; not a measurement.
{"property": "core-level binding energies and their shifts (XPS)", "surface": "bare hexagonal La₂O₃(0001)", "species": "MeOH (methanol), adsorbed whole. Its O is bonded to 1 La of the surface; 1 of its H is bonded to 1 La of the surface. It donates 1 hydrogen bond.", "structure_from": "r²SCAN+rVV10 in our DFT code relaxed it, after a search with a learned potential. It's the lowest structure found in which the adsorbate stays whole, but the search also met a lower product of a reaction. In that functional it lies at -0.80 eV from the clean slab and the free adsorbate.", "series": ["Core levels after adsorption of water and the alcohols, ROH, on bare hexagonal La₂O₃(0001), changing the group R", "Core levels after adsorption of MeOH on bare oxides, changing the oxide", "Core levels after adsorption of MeOH on hexagonal La₂O₃(0001), changing how the surface is ended"], "slab": "The slab was cut from the bulk crystal, with 2 layers of five planes, of which the lowest is held. Its back is bare and relaxed. Here its cell has 55 O, 36 La, C and 4 H in all, on 1.20 nm², which makes 0.83 of the added species per nm².", "definition": "A binding energy is the energy that takes one electron out of that atom's core shell, with the other electrons relaxed and the nuclei held, as in the main line of an X-ray photoelectron spectrum (XPS). It counts from the clean face's vacuum level, with the substrate's own lines held where they are on the clean face, as spectra are aligned in practice. A measured spectrum counts from the sample's Fermi level, and so lies several eV lower, so it's the distances between the lines here, the substrate's included, that compare with one. A shift is this line less the other, so that a positive one is a higher binding energy. Its initial-state part is the change in the depth of the shell's Kohn–Sham level without a hole, and its final-state part is the rest, which is negative where the hole is better screened. Satellites, multiplets and vibrations are left out.", "method": "Plane-wave PAW DFT in VASP 6.6.1, in r²SCAN, HSE06 and PBEsol, all on that one structure, with a cutoff of 450 eV, real-space projectors, Gaussian smearing of 0.05 eV, the Γ point, and the Coulomb kernel cut off across the vacuum. The PAW files are O, La, C and H. Each energy is the difference of two self-consistent total energies, with and without the hole (ΔSCF). The hole is spherical and has no spin, and the rest of the core is frozen. The runs have no spin. The electron leaves the slab. Our own classical correction turns the thin slab, with a hole in every cell, into a thick solid with one hole. It treats the hole as a charge in a layered dielectric (after Komsa and Pasquarello, Phys. Rev. Lett. 110, 095505, 2013), whose permittivity is the slab's own answer to a field in r²SCAN. With a hole the bands' fillings are held, with few or no empty bands, so VASP's warnings of too few bands and of their order are expected. The energy is minimised until a step gains under 3 meV, or for at most 16 steps (twice, if those still gain over 30), in PBEsol from the ground state's orbitals, and then in each other functional from the last one's. That aims at the state which grows out of the ground state, though where the hole pulls an empty level down, electrons can drift into it. Charges are Bader's, from critic2, and count the hole's own. They're only a rough guide to a shift, since a hole makes its atom's basin swell, and the border between two atoms of one element moves easily. So a species' gain of Bader electrons overstates what the hole draws from the slab, most of all where its atom is bonded to the surface. A bond here is a distance within about 0.4 Å of the sum of two covalent radii.", "scale": "The calculation gives only differences, so each functional is made to match one measured line of each element, which no shift depends on: O 1s at 539.9 eV in H2O gas (as given by Ozaki et al., 2016); C 1s at 290.84 eV in CH4 gas (as given by Wang and Chong, 2025).", "known_errors": "Our lab check was on OH, water and small molecules on oxides, half of them on TiO₂. r²SCAN missed 14 measured shifts between two lines of one element in one sample by 0.30 eV on average, or 11% of their mean size (HSE06 by 0.31 eV and PBEsol by 0.29 eV), and by 1.1 at most, and had the right sign in 14 of the 14 of 0.2 eV or more. It missed 4 distances between lines of unlike elements by 0.34 eV on average, or 0.16% (HSE06 by 0.26 eV and PBEsol by 0.53 eV), and by 0.5 at most. That met our own marks. It had no case like this one, with such a species on this sort of substrate, so these values' errors may be larger. On the molecules by which we chose the PAW files, r²SCAN's shifts differed on average from those of all-electron PySCF, whose whole core relaxes, by 0.03 eV for O (2%; 8 molecules; 0.05 eV in the final-state part alone) and 0.05 eV for C (1%; 10 molecules; 0.03 eV in the final-state part alone). In tests on a few insulators and semiconductors, a line moved by 0.03 eV on average and 0.16 at most with the holes twice as far apart, at the same coverage (21 holes, in PBEsol); by 0.03 eV on average and 0.10 at most with a thicker slab (9 holes, in PBEsol); by 0.01 eV on average and 0.08 at most with a finer k-mesh (15 holes, in PBEsol); by 0.03 eV on average and 0.13 at most with a cutoff of 600 eV and exact projectors (9 holes, in r²SCAN). Between our thin slabs of one compound, the distance of the substrate's own lines from each other varies by up to about 0.4 eV (0.7 in SrTiO₃). No shift of a surface species from a free molecule was checked against measurements, and such a one also has the error of the face's vacuum level. The lines are for this coverage, and include the field of the species in the other cells. In three PBEsol tests outside metals, a quarter of the coverage moved a line by 0.14 to 0.37 eV, or 14 to 27% of the species' change to the vacuum level. A line also depends on its structure: bonds 0.02 Å shorter moved one molecule's Hf 4f by 0.22 eV.", "not_calculated": "La's line, which charge transfer splits in two.", "substrate": {"about": "Its own lines are of a hole on one atom near the clean slab's middle, which is only 5 Å under its outermost atoms, moved by their initial-state shifts to the mean of that element's atoms there.", "doubt": "The energy of the hole in O was slow to settle, so such a line, and the shifts from it, are less sure.", "binding_energy_eV": {"O 1s": {"r²SCAN": 533.14, "HSE06": 533.09, "PBEsol": 533.43}}, "electronic_permittivity_in_the_slab's_middle_in_r²SCAN": 4.4, "change_of_the_vacuum_level_from_the_clean_face's_in_r²SCAN_eV": 0.01}, "lines": [{"line": "O 1s", "atom": "O1", "which_is": "O in MeOH, bonded to H and C, and to La of the surface", "atoms_like_it_with_itself": 1, "bond_lengths_ang": {"H": [1.0], "C": [1.42], "surface La": [2.64]}, "hydrogen_bonds": ["donated to O, 1.66 Å from the H"], "height_over_the_clean_face's_outermost_heavy_atom_ang": 2.0, "doubt": "Its energy was slow to settle, as La₂O₃'s is without a hole too, and so is a little less sure.", "binding_energy_eV": {"r²SCAN": 537.06, "HSE06": 537.08, "PBEsol": 537.1}, "shifts": [{"from": "the substrate's own line", "eV": {"r²SCAN": 3.92, "HSE06": 3.99, "PBEsol": 3.67}, "initial-state_part_in_r²SCAN_eV": 1.93, "final-state_part_in_r²SCAN_eV": 1.99}, {"from": "free MeOH's O bonded to H and C", "eV": {"r²SCAN": -2.04, "HSE06": -2.02, "PBEsol": -2.08}, "initial-state_part_in_r²SCAN_eV": -0.04, "final-state_part_in_r²SCAN_eV": -2.0}], "in_r²SCAN": {"bader_charge_without_and_with_the_hole_e": [-1.25, -0.74], "species'_gain_of_bader_electrons_with_the_hole": 0.18, "correction_for_the_hole's_images_already_included_eV": 3.16}}, {"line": "C 1s", "atom": "C2", "which_is": "C in MeOH, bonded to 3 H and O", "atoms_like_it_with_itself": 1, "bond_lengths_ang": {"H": [1.09, 1.09, 1.1], "O": [1.42]}, "height_over_the_clean_face's_outermost_heavy_atom_ang": 2.7, "doubt": "Its energy was slow to settle, as La₂O₃'s is without a hole too, and so is a little less sure.", "binding_energy_eV": {"r²SCAN": 291.14, "HSE06": 291.2, "PBEsol": 291.04}, "shifts": [{"from": "free MeOH's C bonded to 3 H and O", "eV": {"r²SCAN": -1.36, "HSE06": -1.32, "PBEsol": -1.44}, "initial-state_part_in_r²SCAN_eV": 0.06, "final-state_part_in_r²SCAN_eV": -1.42}], "in_r²SCAN": {"bader_charge_without_and_with_the_hole_e": [0.53, -0.59], "species'_gain_of_bader_electrons_with_the_hole": 0.13, "correction_for_the_hole's_images_already_included_eV": 3.3}}], "agreement_of_the_functionals": {"shifts_whose_sign_they_agree_on": 3, "shifts_whose_sign_they_disagree_on": 0, "their_mean_span": "0.17 eV, or 7% of the shifts' mean size"}, "clean_face's_top_atoms'_binding_energies_in_r²SCAN_eV": ["O bonded to 3 La, 0.0 Å deep: 533.11", "O bonded to 6 La, 2.1 Å deep: 532.89"], "structure": {"about": "In Å, with z along the outward normal. The atoms with lines are numbered, and the rest of the species and the slab's nearest atoms follow.", "cell_ang": [[11.786, 0.0, 0.0], [-5.893, 10.207, 0.0], [0.0, 0.0, 24.0]], "atoms": ["O1 0.00 0.00 0.00", "C2 1.23 0.01 0.72", "H 1.11 -0.47 1.69", "H 2.02 -0.51 0.16", "H 1.53 1.05 0.86", "H -0.09 -0.88 -0.47", "O -0.21 -1.71 -1.90", "La -0.20 0.67 -2.55", "O 3.71 -1.62 -1.98", "O 1.79 1.80 -2.04", "La 1.76 -2.77 -2.62", "La 3.73 0.64 -2.61", "O -2.19 1.80 -2.08", "La -2.18 -2.77 -2.60"]}, "run_times": ["the ground state of a slab in VASP, in PBEsol and then r²SCAN and then HSE06, with its answer to a field (96 atoms): 3,911 s on 16 vCPUs (Intel Xeon).", "a core hole of a slab in VASP, in PBEsol and then r²SCAN and then HSE06, 2 runs (96 atoms): 1,585 to 1,656 s each on 16 vCPUs (AMD EPYC, Intel Xeon)."]}